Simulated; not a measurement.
{"formula": "VCrC", "space_group": "P2_1/c", "property": "magnetic moments under pressure", "method": {"name": "r²SCAN, from cells of slightly less and more volume with the shape and atoms relaxed, at 0 K", "program": "dft", "known_error": "In our tests of r²SCAN on three strongly magnetic metals, the net moment's fall with pressure was within 12% of the measured one in two of them, but three times too small in YFe₂, and in 29 crystals whose d ln m/d ln V was 1 or more, another meta-GGA found no magnetic order in half, and typically differed by a factor of two in the rest."}, "notes": ["r²SCAN can give V, Cr or Mn moments that are too large, or that the real metal lacks, and may then make it far too soft. In one test, on ten metals in which a third or more of the atoms were of those elements and had at least 1 μB, three bulk moduli were 24 to 43% below the measured ones, and the rest within 18%.", "The remaining notes are on the crystal's structure and ground state.", "r²SCAN puts the magnetic metals Cr, Fe and Co too low in energy beside many of their compounds, so one that has been made can seem unstable, most of all where that element is among its competing phases.", "r²SCAN can give a metal moments that are too large, or that the real one lacks, and can choose the wrong order."], "values": {"log_moment_slope_with_log_volume": 5.03, "hydrostatic_bulk_modulus_GPa": 196}, "structure": {"cell": {"a": 4.444, "b": 4.983, "c": 7.106, "beta": 127.13}, "sites": [["V", "4e", 0.1269, 0.0801, 0.3828], ["Cr", "4e", 0.3614, 0.5744, 0.6156], ["C", "4e", 0.3734, 0.7512, 0.3714]], "relaxed_in": "r²SCAN", "starting_structure": "a calculated one from the Alexandria database"}, "ground_state": {"method": "r²SCAN", "program": "dft", "energy_above_hull_meV_per_atom": 121, "magnetic_order": "antiferromagnetic"}, "notes_on_the_results": {"notes": ["With 2% less and more volume (steps of 0.02 in ln V), and the shape and atoms relaxed, in the same magnetic order, the pressure changes by +4.12 and −3.72 GPa, which is a bulk modulus of 196 GPa. Each 1% of volume changes a by 0.36%, b by 0.35% and c by 0.36%, and the angles too.", "The integral of the spin density's size, which is 0.68 μB per atom, changes by −10.34% when squeezed and by +9.77% when stretched, so d ln m/d ln V is 5.03."]}, "run_times": {"this_property": ["r²SCAN relaxation in a fixed cell, 7 runs (24 atoms, 336 k-points, spin-polarised): from 52 s (2 steps) to 2.0 min (5 steps) on 16 vCPUs (AMD EPYC), summing to 9.6 min."]}}